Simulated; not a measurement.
{"formula": "NbO2", "space_group": "I4_1/a", "property": "a dopant's or impurity's charge states, levels and formation energy", "of": {"defect": "interstitial Au"}, "series": ["Guests between the atoms in NbO2 (I4_1/a)", "Au between the atoms in different crystals"], "results": {"r²SCAN": {"method": {"name": "r²SCAN supercell at one k-point, searched from several starting structures in PBEsol, corrected for its size, and set against HSE06's band edges", "program": "VASP 6.6.1 for the supercells and the alignment of the band edges, and our DFT code for the host's permittivities, gap in HSE06 and competing phases, with our own scripts for the search, the relaxations and the size correction", "known_error": "As it's run here, against 10 measured levels of interstitials (all in Si or Ge), this method was 0.08 eV off on average, or 7% of the gap (18% at worst), where guessing mid-gap is 27% off. Any that it didn't find in the gap (2) count as at its edge. That passed our mark. As it's run here, against 33 measured levels of 4d and 5d metals on a site (21 in Si or Ge), this method was 0.18 eV off on average, or 14% of the gap (35% at worst), and mostly too high, where guessing mid-gap is 26% off. Any that it didn't find in the gap (5) count as at its edge. That passed our mark. The tests of the method as it's run here weren't blind: the calculation, and our rules for which values count, were refined after results on those cases had been seen, though nothing was fitted to them. Formation energies were checked only for 8 interstitial 3d metals in Si, and were 0.43 eV (16%) from measured ones on average, and mostly too low.", "formation_energies": "They are VASP's, and aren't shifted to our DFT code's, since no repeat in that code gave one. Only one of the host's elements is set by our DFT code's formation energy of the host. VASP's PAW files here are lighter, and on 247 binary compounds such files' formation energies differed from our DFT code's by 2% on average, but by up to 0.6 eV an ion in oxides."}, "values": {"stable_charges": null, "transition_levels": null, "formation_energy_with_fermi_level_at_valence_band_top_eV": null, "formation_energy_with_fermi_level_in_mid_gap_eV": null}}, "HSE06": {"method": {"name": "HSE06 supercell at one k-point, with the atoms relaxed from where r²SCAN left them after a search in PBEsol, and corrected for its size", "program": "Our DFT code, after the semilocal runs in VASP 6.6.1, with our own scripts for the search, the relaxations and the size correction", "known_error": "As it's run here, against 9 measured levels of interstitials (all in Si or Ge), this method was 0.13 eV off on average, or 12% of the gap (28% at worst), where guessing mid-gap is 26% off. Any that it didn't find in the gap (2) count as at its edge. That missed our pass mark, since it lacked over a fifth of the levels. It gave no value for 1 more. As it's run here, against 33 measured levels of 4d and 5d metals on a site (21 in Si or Ge), this method was 0.12 eV off on average, or 10% of the gap (32% at worst), and mostly too high, where guessing mid-gap is 26% off. Any that it didn't find in the gap (6) count as at its edge. That passed our mark. The tests of the method as it's run here weren't blind: the calculation, and our rules for which values count, were refined after results on those cases had been seen, though nothing was fitted to them."}, "values": {"stable_charges": null, "transition_levels": null}}, "DD-RSH-CAM": {"method": {"name": "DD-RSH-CAM supercell at one k-point, with the atoms relaxed from where r²SCAN left them after a search in PBEsol, and corrected for its size", "program": "Our DFT code, after the semilocal runs in VASP 6.6.1, with our own scripts for the search, the relaxations and the size correction", "known_error": "As it's run here, against 9 measured levels of interstitials (all in Si or Ge), this method was 0.23 eV off on average, or 20% of the gap (54% at worst), and mostly too high, where guessing mid-gap is 26% off. Any that it didn't find in the gap (2) count as at its edge. That missed our pass mark, since it lacked over a fifth of the levels. It gave no value for 1 more. As it's run here, against 31 measured levels of 4d and 5d metals on a site (21 in Si or Ge), this method was 0.17 eV off on average, or 13% of the gap (32% at worst), and mostly too high, where guessing mid-gap is 25% off. Any that it didn't find in the gap (6) count as at its edge. That passed our mark. It gave no value for 2 more. The tests of the method as it's run here weren't blind: the calculation, and our rules for which values count, were refined after results on those cases had been seen, though nothing was fitted to them."}, "values": {"stable_charges": null, "transition_levels": null}}}, "explaining_quantities": {"about": "These are for the first supercell, and the charges that came out stable, except those whose energy is only an estimate. Each functional relaxes from the last one's structure, and stops once it's predicted to gain under 8 meV more (16 in r²SCAN, after its first step), so distances may be a few hundredths of an Å off its own minimum, or still the last one's. One k-point can split bonds that should be equal, by as much as 6% for a soft centre in a narrow gap, and so a splitting of that size doesn't show a real distortion. A guest's move off its site may be false too. Orbitals are Kohn–Sham ones at the supercell's one k-point, which misses the band edges, and count from that functional's own valence-band top with no correction for the cell's charge, so they aren't transition levels. The nearest atoms needn't all be bonded.", "host_band_edges_on_r²SCAN's_structure_with_the_mean_potentials_aligned": {"r²SCAN": {"valence_band_top_eV": 0.0, "conduction_band_bottom_eV": 0.7}, "HSE06": {"valence_band_top_eV": -0.5, "conduction_band_bottom_eV": 1.0}}, "r²SCAN": {"moments_and_shares": "within VASP's atomic spheres", "by_charge": {"+3": {"is_settled": false, "nearest_atoms_Å": {"O": [2.02, 2.02, 2.43, 2.53]}, "largest_move_of_a_host_atom_Å": 0.51, "the_cell's_moment_μB": 0, "highest_filled_orbital": {"eV": 0.17, "percent_on_the_guest": 0}, "lowest_empty_orbital": {"eV": 0.65, "percent_on_the_guest": 1}}, "+2": {"is_settled": false, "nearest_atoms_Å": {"O": [2.0, 2.05, 2.44, 2.51]}, "largest_move_of_a_host_atom_Å": 0.52, "the_cell's_moment_μB": 1, "moment_on_the_guest_μB": 0.0, "highest_filled_orbital": {"eV": 0.19, "percent_on_the_guest": 0}, "lowest_empty_orbital": {"eV": 0.66, "percent_on_the_guest": 0}}, "+1": {"is_settled": false, "nearest_atoms_Å": {"O": [2.02, 2.05, 2.43, 2.43]}, "the_cell's_moment_μB": 0, "highest_filled_orbital": {"eV": 0.22, "percent_on_the_guest": 0}, "lowest_empty_orbital": {"eV": 0.78, "percent_on_the_guest": 2}}}}, "HSE06": {"moments_and_shares": "Hirshfeld's and Voronoi's, in our DFT code", "by_charge": {"+3": {"is_settled": false, "nearest_atoms_Å": {"O": [2.01, 2.02, 2.42, 2.52]}, "largest_move_of_a_host_atom_Å": 0.53, "the_cell's_moment_μB": 0, "highest_filled_orbital": {"eV": 0.25, "percent_on_the_guest": 0}, "lowest_empty_orbital": {"eV": 1.46, "percent_on_the_guest": 1}}, "+2": {"is_settled": false, "nearest_atoms_Å": {"O": [1.99, 2.06, 2.41, 2.51]}, "largest_move_of_a_host_atom_Å": 0.63, "the_cell's_moment_μB": 1, "moment_on_the_guest_μB": 0.0, "highest_filled_orbital": {"eV": 0.28, "percent_on_the_guest": 0}, "lowest_empty_orbital": {"eV": 1.61, "percent_on_the_guest": 0}}, "+1": {"is_settled": false, "nearest_atoms_Å": {"O": [2.0, 2.04, 2.41, 2.43]}, "largest_move_of_a_host_atom_Å": 0.48, "the_cell's_moment_μB": 0, "highest_filled_orbital": {"eV": 0.29, "percent_on_the_guest": 0}, "lowest_empty_orbital": {"eV": 1.7, "percent_on_the_guest": 1}}}}, "DD-RSH-CAM": {"moments_and_shares": "Hirshfeld's and Voronoi's, in our DFT code", "by_charge": {"+3": {"is_settled": false, "nearest_atoms_Å": {"O": [2.02, 2.02, 2.42, 2.52]}, "largest_move_of_a_host_atom_Å": 0.55, "the_cell's_moment_μB": 0, "highest_filled_orbital": {"eV": 0.24, "percent_on_the_guest": 0}, "lowest_empty_orbital": {"eV": 1.5, "percent_on_the_guest": 1}}, "+2": {"is_settled": false, "nearest_atoms_Å": {"O": [2.0, 2.06, 2.4, 2.5]}, "largest_move_of_a_host_atom_Å": 0.63, "the_cell's_moment_μB": 1, "moment_on_the_guest_μB": 0.0, "highest_filled_orbital": {"eV": 0.23, "percent_on_the_guest": 0}, "lowest_empty_orbital": {"eV": 1.64, "percent_on_the_guest": 0}}, "+1": {"is_settled": false, "nearest_atoms_Å": {"O": [2.01, 2.04, 2.41, 2.42]}, "largest_move_of_a_host_atom_Å": 0.49, "the_cell's_moment_μB": 0, "highest_filled_orbital": {"eV": 0.27, "percent_on_the_guest": 0}, "lowest_empty_orbital": {"eV": 1.74, "percent_on_the_guest": 1}}}}}, "structure": {"host": {"relaxed_in": "r²SCAN", "relaxed_by": "our DFT code", "origin_choice": 2, "cell": {"a": 13.726, "c": 5.99}, "sites": [["Nb", "16f", 0.114, 0.1244, 0.4736], ["Nb", "16f", 0.1251, 0.3845, 0.2206], ["O", "16f", 0.0127, 0.3742, 0.9898], ["O", "16f", 0.0259, 0.3757, 0.5032], ["O", "16f", 0.1251, 0.0129, 0.2573], ["O", "16f", 0.125, 0.0239, 0.7486]], "starting_structure": "a measured one from the Crystallography Open Database"}, "defect_in_r²SCAN": {"supercell_vectors_Å": [[-6.863, -6.863, -2.995], [-6.863, 6.863, -2.995], [0.0, 0.0, -11.981]], "the_16_nearest_atoms_from_the_guest_by_charge_Å": {"+3, not settled": [["O", -0.26, -2.0, -0.01], ["O", 0.31, 2.0, 0.1], ["O", 1.93, -0.33, -1.44], ["O", 1.94, -0.37, 1.58], ["O", -2.03, 0.4, -1.55], ["O", -1.94, 0.45, 1.7], ["Nb", -1.73, -1.54, 1.45], ["Nb", -1.84, -1.54, -1.39], ["Nb", 2.07, -1.86, -0.07], ["Nb", -1.75, 2.19, 0.11], ["Nb", 1.77, 1.66, 1.79], ["Nb", 1.75, 1.87, -1.6], ["O", 0.15, 1.63, -2.82], ["O", -0.32, -1.66, -2.87], ["O", -0.3, -1.61, 2.96], ["O", 0.19, 1.63, 3.06]], "+2, not settled": [["O", 0.29, 1.97, 0.14], ["O", -0.18, -2.04, 0.1], ["O", 1.96, -0.44, -1.39], ["O", 1.97, -0.53, 1.46], ["O", -2.04, 0.2, -1.47], ["O", -1.97, 0.35, 1.76], ["Nb", -1.79, 2.04, 0.24], ["Nb", -1.81, -1.72, -1.24], ["Nb", -1.68, -1.64, 1.55], ["Nb", 2.09, -2.0, -0.08], ["Nb", 1.77, 1.74, -1.58], ["Nb", 1.75, 1.49, 1.86], ["O", 0.12, 1.49, -2.74], ["O", -0.32, -1.83, -2.74], ["O", 0.12, 1.55, 3.12], ["O", 3.14, 1.58, 0.1]], "+1, not settled": [["O", -0.21, -1.99, -0.32], ["O", 0.31, 2.02, -0.18], ["O", -1.98, 0.37, 1.37], ["O", 1.97, -0.33, 1.39], ["O", 1.82, -0.1, -1.87], ["Nb", 2.01, -1.72, -0.55], ["O", -2.0, 0.45, -1.8], ["Nb", -1.76, -1.76, 1.14], ["Nb", -1.77, 2.09, -0.33], ["Nb", -1.8, -1.53, -1.69], ["Nb", 2.03, 1.64, 1.3], ["O", -0.34, -1.72, 2.68], ["O", 0.32, 1.63, 2.74], ["Nb", 1.59, 1.93, -2.03], ["O", 2.99, 1.73, -0.44], ["O", 1.71, -2.97, 1.06]]}}}, "notes": {"on all the methods": ["Charges from +3 to +1 were calculated, in a supercell of 96 atoms whose images lie 10.2 Å apart. There, at one mean-value k-point, away from Γ, VASP relaxed 41 defect structures with PBEsol, and then, with r²SCAN, the best at each charge that the defect held. A relaxation stops, often at its first step in the second functional, once it is predicted to gain under 4 meV more in the first or 8 meV in the second (16 after its first step), and that gain is counted. One that runs out of steps may have up to 50 meV left. The size correction (after Kumagai and Oba) uses a static permittivity of 22 to 36 by axis.", "Only its likeliest places were calculated, so a lower one may have been missed.", "A guest that takes a host atom's site, and leaves that atom between the others, can count as this defect too, but the search often misses such forms. The values aren't compared with those of the two as separate defects, which may cost less.", "Only the nearest neighbours are listed, so longer bonds may be left out.", "Every value leaves out spin–orbit coupling, which in r²SCAN hardly changes the host's gap. It is strong in the 5d shell of Au, so any level or spin that involves that shell is less sure.", "The host was relaxed with its symmetry kept. On a coarser k-mesh that both codes took, VASP's gap with the supercell's PAW files differs from our DFT code's in HSE06 by −0.031 eV (−2.1%).", "DD-RSH-CAM's share of exact exchange comes from the electronic permittivity in r²SCAN, and wasn't made self-consistent. Fitted to the screening in the random-phase approximation on r²SCAN's bands, its inverse range is 1.37 Å⁻¹.", "The search can miss a lower structure. In the quickest 59 settled defects of a random sample, twelve further random starting structures at each charge that they held lowered the least energy at some Fermi level by over 0.1 eV in 8, in r²SCAN's first supercell, and by up to 1.3 eV (26% of that gap). This record's search had no such random structures.", "These energies are the first supercell's alone, at one k-point. ", "To scale any error here, 0.1 eV is 6.7% of this crystal's gap in HSE06. The tests and other runs of ours that the methods' notes cite mostly used earlier builds of the programs."], "on r²SCAN": ["The band edges are HSE06's, by our DFT code, 1.5 eV apart, with the top placed by VASP. Aligned by the mean electrostatic potential, HSE06's valence-band top lies 0.50 eV below r²SCAN's, and its conduction-band bottom 0.31 eV above r²SCAN's, whose gap is 0.70 eV with the supercell's settings. Unless it is said below, a deep level stays put while those edges move, so its depth changes by that edge's shift.", "The defect's levels aren't settled, since the perfect crystal itself gains by the distortion that the defect sets off.", "What follows is what came out all the same, and none of it is settled. Started from the distortion around one of the defect's states, the perfect supercell falls by 0.67 eV in PBEsol, and each state's energy may hold a gain of that kind. It isn't known whether the defect can turn negative.", "At a charge of +3, it has 3 O at 2.02 to 2.43 Å. At a charge of +2, with one unpaired electron and 58% of the atoms' spin on two Nb, it has 3 O at 2.00 to 2.44 Å. At a charge of +1, it has 4 O at 2.02 to 2.43 Å.", "At a charge of +3 the defect can capture an electron from the conduction-band bottom, which frees 1.05 eV. Its luminescence isn't settled, since with the atoms held the charge of +2 didn't stay on the defect, so these numbers are only for information. The atoms then move, by 9.4 amu^½ Å in mass-weighted distance, and give 0.58 eV to phonons, so the emission peaks at 0.47 eV. Of that relaxation, 0.12 eV is the correction for the cell's size, mostly for the ions' polarisation beyond it. The motion and its forces are only those within the cell. By the forces that set off that motion, the phonons' mean energy is 21 meV, and so the Huang–Rhys factor is 27. That makes the band 0.26 eV wide at half its height in the cold, and 0.42 eV at 300 K. The two states' parabolas cross 0.09 eV up, which is the classical barrier to capture without light. Any error in HSE06's gap passes into these energies.", "Where Au has a partly filled d or f shell, its levels are less sure, since r²SCAN misplaces such a shell.", "These further numbers aren't settled. With a calculated band mass of 8.6 free-electron masses, a hydrogen-like model would bind the electron at a charge of 0 by roughly 0.13 eV, though it doesn't hold for so tight an orbit.", "The chemical potentials rest on energies at 0 K in r²SCAN, by our DFT code, of the elements, the host and any competing phases, each relaxed within its symmetry and searched for lower magnetic states in small cells. Those phases were picked from lists of known and predicted crystals by earlier calculations and learned potentials' estimates, so one may have been missed. Unmeasured cells that seem to be only the host with a little of the guest weren't counted."], "on HSE06": ["The defect's levels aren't settled, since the perfect crystal itself gains by the distortion that the defect sets off. What follows is what came out all the same, and none of it is settled. Started from the distortion around one of the defect's states, the perfect supercell falls by 0.67 eV in PBEsol, and each state's energy may hold a gain of that kind.", "Our DFT code then relaxed the perfect cell and three of the defect's structures in HSE06, on the same lattice. The perfect cell's atoms moved by up to 0.03 Å, which gained 0.30 eV, and the defect's structures were given the same moves beforehand. The valence-band top and the gap of 1.50 eV are HSE06's by our DFT code for the crystal's own cell, whose atoms were relaxed likewise, but on a k-mesh and with its symmetry kept. That hardly changed the gap.", "At each structure's end our DFT code searched for a lower electronic state, with the net spin free. The atoms were held in that search, so it can miss a state that is lower only once they have moved. For the states that count it found none more than 0.03 eV lower.", "It isn't known whether the defect can turn negative.", "At a charge of +3, it has 3 O at 2.01 to 2.42 Å. At a charge of +2, with one unpaired electron and 67% of the atoms' spin on one Nb, it has 3 O at 1.99 to 2.41 Å. At a charge of +1, it has 4 O at 2.00 to 2.43 Å.", "The defect's own relaxation in HSE06 gained 0.88 eV at +3, 1.10 eV at +2 and 1.16 eV at +1.", "At a charge of +3 the defect can capture an electron from the conduction-band bottom, which frees 0.77 eV. Its luminescence isn't settled, since its levels aren't, so these numbers are only for information. The atoms then move, by 11.5 amu^½ Å in mass-weighted distance, and give 0.47 eV to phonons, so the emission peaks at 0.30 eV. Of that relaxation, 0.13 eV is the correction for the cell's size, mostly for the ions' polarisation beyond it. The motion and its forces are only those within the cell. By the forces that set off that motion, the phonons' mean energy is 34 meV, and so the Huang–Rhys factor is 14. That makes the band 0.30 eV wide at half its height in the cold, and 0.39 eV at 300 K. The two states' parabolas cross 0.05 eV up, which is the classical barrier to capture without light. Any error in HSE06's gap passes into these energies.", "Where Au has a partly filled d or f shell, its levels are less sure, since its starting structures and spins come from semilocal functionals, and a hybrid too can misplace such a shell.", "No charge more positive than +3 was calculated, though it may reach one, so a level may be missing, and the formation energy too high."], "on DD-RSH-CAM": ["The defect's levels aren't settled, since the perfect crystal itself gains by the distortion that the defect sets off. What follows is what came out all the same, and none of it is settled. Started from the distortion around one of the defect's states, the perfect supercell falls by 0.67 eV in PBEsol, and each state's energy may hold a gain of that kind.", "Our DFT code then relaxed the perfect cell and three of the defect's structures in DD-RSH-CAM, on the same lattice. The perfect cell's atoms moved by up to 0.04 Å, which gained 0.40 eV, and the defect's structures were given the same moves beforehand. The valence-band top and the gap of 1.53 eV are DD-RSH-CAM's by our DFT code for the crystal's own cell, whose atoms were relaxed likewise, but on a k-mesh and with its symmetry kept. That narrowed the gap by 0.02 eV. DD-RSH-CAM's share of exact exchange falls from 100% at short range to 10% at long range, which is the inverse of the crystal's electronic permittivity, and is half way between at 0.3 Å. Where a band edge is made of d levels whose shell isn't full, DD-RSH-CAM's gap can be far too wide: by 1 to 3 eV in the monoxides from MnO to NiO (Liu et al., 2020, J. Phys.: Condens. Matter 32, 015502). In our tests it is 0.7 eV too wide in TiO₂, whose shell is empty, and in LiCoO₂, whose cobalt has no moment, it is 6.5 eV where HSE06 gives 4.2.", "At each structure's end our DFT code searched for a lower electronic state, with the net spin free. The atoms were held in that search, so it can miss a state that is lower only once they have moved. For the states that count it found none more than 0.03 eV lower.", "It isn't known whether the defect can turn negative.", "That puts (+3/+2) 1.05 eV and (+2/+1) 0.28 eV below HSE06's conduction-band bottom.", "At a charge of +3, it has 3 O at 2.02 to 2.42 Å. At a charge of +2, with one unpaired electron and 66% of the atoms' spin on one Nb, it has 3 O at 2.00 to 2.40 Å. At a charge of +1, it has 4 O at 2.01 to 2.42 Å.", "The defect's own relaxation in DD-RSH-CAM gained 1.09 eV at +3, 1.37 eV at +2 and 1.32 eV at +1.", "At a charge of +3 the defect can capture an electron from the conduction-band bottom, which frees 0.78 eV. Its luminescence isn't settled, since with the atoms held the charge of +2 didn't stay on the defect, so these numbers are only for information. The atoms then move, by 11.1 amu^½ Å in mass-weighted distance, and give 0.43 eV to phonons, so the emission peaks at 0.35 eV. Of that relaxation, 0.12 eV is the correction for the cell's size, mostly for the ions' polarisation beyond it. The motion and its forces are only those within the cell. By the forces that set off that motion, the phonons' mean energy is 34 meV, and so the Huang–Rhys factor is 13. That makes the band 0.28 eV wide at half its height in the cold, and 0.37 eV at 300 K. The two states' parabolas cross 0.07 eV up, which is the classical barrier to capture without light. Any error in DD-RSH-CAM's gap passes into these energies.", "Where Au has a partly filled d or f shell, its levels are less sure, since its starting structures and spins come from semilocal functionals, and a hybrid too can misplace such a shell.", "No charge more positive than +3 was calculated, though it may reach one, so a level may be missing, and the formation energy too high."]}, "run_times": ["HSE06 single point, with a search for lower states, in our DFT code (96 atoms): 24 s on one H100.", "HSE06 relaxation, with a search for lower states, in our DFT code (96 atoms): 22 s on one H200.", "HSE06 band edges of the host in our DFT code (48 atoms): 78 s on 16 vCPUs (AMD EPYC).", "HSE06 relaxation of the host's own cell in our DFT code (48 atoms): 531 s on 8 vCPUs (AMD EPYC).", "HSE06 band edges of the host in our DFT code (48 atoms): 174 s on 8 vCPUs (AMD EPYC).", "HSE06 relaxation, with a search for lower states, in our DFT code, 4 runs (96 to 97 atoms): 2,512 to 10,678 s each on 8 vCPUs (AMD EPYC, Intel Xeon).", "DD-RSH-CAM single point, with a search for lower states, in our DFT code, 2 runs (96 to 97 atoms): 1,135 to 2,037 s each on 8 vCPUs (AMD EPYC).", "DD-RSH-CAM relaxation, with a search for lower states, in our DFT code, 5 runs (96 to 97 atoms): 818 to 11,643 s each on 8 vCPUs (AMD EPYC, Intel Xeon).", "DD-RSH-CAM band edges of the host in our DFT code (48 atoms): 197 s on 16 vCPUs (AMD EPYC).", "DD-RSH-CAM relaxation of the host's own cell in our DFT code (48 atoms): 778 s on 8 vCPUs (AMD EPYC).", "DD-RSH-CAM band edges of the host in our DFT code (48 atoms): 281 s on 8 vCPUs (AMD EPYC).", "HSE06 single point, with a search for lower states, in our DFT code (97 atoms): 2,284 s on 8 vCPUs (Intel Xeon)."]}